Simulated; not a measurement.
{"formula": "LaY2Sb2", "space_group": "P4/mbm", "property": "Mössbauer parameters", "of": {"nucleus": "121Sb"}, "method": {"name": "r²SCAN+rVV10", "program": "dft", "known_error": "These runs use the DFT code's usual PAW data, as the ground state did."}, "notes": ["The parameters are for atoms at rest. Velocities are for the γ ray of 37.13 keV. The coupling is eQVzz, for the ground level's tabulated quadrupole moment Q of −543 mb (Stone, IAEA, INDC(NDS)-0833, 2021).", "The hyperfine field rests on the calculated magnetic order, leaves out its orbital and dipolar parts, and isn't given as a value. At Sb in Pd₂MnSb it was 15% too large (Phys. Rev. C 13, OSTI 7362589).", "Spin–orbit coupling is left out, which can move the gradients at and beside Sb. In our tests it moved some heavy elements' by next to nothing, and Bi's in Bi₂Se₃ by over half.", "The gradients are those of the magnetic state, whose order, uneven filling of the orbitals or slight distortion can give a site a gradient or an asymmetry that the structure's symmetry forbids.", "Where the asymmetry is near 1, the signs and Vzz's axis say little.", "The remaining notes are on the crystal's structure and ground state.", "r²SCAN+rVV10 can give a metal moments that are too large, or that the real one lacks, and can choose the wrong order."], "structure": {"cell": {"a": 8.476, "c": 4.081}, "sites": [["La", "2a", 0, 0, 0], ["Y", "4h", 0.1513, 0.6513, 0.5], ["Sb", "4g", 0.3532, 0.8532, 0]], "relaxed_in": "r²SCAN+rVV10", "starting_structure": "a calculated one from the Alexandria database"}, "values": {"sites": {"Sb": {"isomer_shift_mm_per_s": 1.34, "quadrupole_coupling_mm_per_s": 2.93, "Vzz_1e21_V_per_m2": -6.68, "asymmetry": 0.84, "Vzz_axis": "at right angles to c", "contact_hyperfine_field_T": null}}}, "ground_state": {"method": "r²SCAN+rVV10", "program": "dft", "energy_above_hull_meV_per_atom": 77, "magnetic_order": "antiferromagnetic"}, "notes_on_the_results": {"notes": ["At Sb the calculation gives a contact hyperfine field of zero.", "The isomer shift is against InSb, from the density at the nucleus by a straight line that is fitted to the measured shifts of 16 sites. How well it ranks similar crystals hasn't been tested."]}, "run_times": {"this_property": ["r²SCAN+rVV10 single point with electric field gradients (20 atoms, 320 k-points, spin-polarised): 2.7 min on 16 vCPUs (Intel Xeon).", "r²SCAN+rVV10 single point with electric field gradients on a coarser k-mesh as a check (20 atoms, 150 k-points, spin-polarised): 1.9 min on 4 vCPUs (Intel Xeon).", "Together these used 51 vCPU-minutes."]}}